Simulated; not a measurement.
{"formula": "ZrRhIn5", "space_group": "P4/mmm", "property": "Bader charges", "method": {"name": "r²SCAN, with Bader's analysis of the density", "program": "our DFT code", "known_error": "In our tests on over 100 crystals, our DFT code's and VASP's mean charges of an element differed by 0.01 e in the median, and by about 0.3 e at most, in perchlorates, where our DFT code's match a calculation with all the electrons."}, "notes": ["Sites are numbered by element in the order of the structure's list, and are given only where an element's atoms differ by 0.05 e or more.", "A Bader charge is not an oxidation state: in a salt it's usually smaller, and in an alloy it also counts how the atoms share the space.", "Our own script averages the atoms' charges, and gives any maximum of the density on a bond between two like atoms of a non-metal or metalloid to those atoms.", "Electrons between the atoms, as in an electride, count as an atom's unless the density has a maximum there."], "values": {"mean_charges_e": {"Zr": 1.2, "Rh": -0.96, "In": -0.05}, "charges_of_unlike_sites_e": {"In1": -0.43, "In2": 0.05}, "mean_basin_volumes_Å3": {"Zr": 17.5, "Rh": 20.7, "In": 22.7}}, "structure": {"cell": {"a": 4.557, "c": 7.295}, "sites": [["Zr", "1a", 0, 0, 0], ["Rh", "1b", 0, 0, 0.5], ["In", "1c", 0.5, 0.5, 0], ["In", "4i", 0, 0.5, 0.2952]], "relaxed_in": "r²SCAN", "starting_structure": "a calculated one from the Alexandria database"}, "ground_state": {"method": "r²SCAN", "program": "our DFT code", "energy_above_hull_meV_per_atom": 5, "magnetic_order": "none"}, "run_times": {"this_property": ["Our DFT code, r²SCAN single point with Bader charges (7 atoms, 576 k-points): 17 s on 4 vCPUs (AMD EPYC)."]}}